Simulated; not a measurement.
{"formula": "BiAlO4", "space_group": "Cmmm", "property": "relaxed structure and formation energy", "method": {"name": "r²SCAN", "program": "dft", "known_error": "On oxides and halides in our tests, it missed measured formation enthalpies by 0.07 eV per atom and volumes by 1% on average. Its competing phases and elements may have used any of our builds. Put on one zero, their energies agreed within 0.13 meV per atom in nine of ten, but about one magnetic run in fifty ended in another state."}, "notes": ["A learned potential took the relaxation's first steps, and DFT finished it. No distortion of lower symmetry was looked for, except any that an order of spins or orbitals brings, so the crystal may be unstable against one.", "The values with spin–orbit coupling rest on a further run, with no atom moved. All the others leave it out. In our tests on four compounds of Pb, formation energies lay 0.12 eV per atom below measured enthalpies on average without the coupling, and 0.03 below with it.", "The hull is built from a list of measured and predicted phases of these elements, in the same method. Most of those were relaxed by a learned potential and then loosely by DFT, which in a few left the potential's cell as it was.", "Without spin–orbit coupling, which lowers free atoms of Tl, Pb, Bi and Po, the cohesive energy is too high.", "A label such as O1 counts that element's sites, in the structure's order.", "The formation energy is relative to rhombohedral Bi, fcc Al and O₂ molecules.", "Our list of phases has no other structure of this formula, so none was compared."], "caution": "Some of these results are doubtful; see the notes after them.", "values": {"formation_energy_eV_per_atom": -1.838, "energy_above_hull_meV_per_atom": 104, "cohesive_energy_eV_per_atom": 4.71, "band_gap_eV": 0.44, "gap_is_direct": true, "least_direct_gap_eV": 0.44, "density_g_per_cm3": 7.44, "volume_Å3_per_atom": 11.16, "magnetic_order": "none", "formation_energy_with_spin_orbit_eV_per_atom": -1.76, "band_gap_with_spin_orbit_eV": 0.49, "least_direct_gap_with_spin_orbit_eV": 0.49, "dimensions_of_bonding": 3, "is_polar": false, "nearest_neighbours_Å": {"Al–O": 1.89, "Bi–O": 2.06}, "neighbours": {"Bi": "6 O (2 at 2.06 and 4 at 2.10 Å) [BiO₆ octahedron, angles 83 to 97°]", "Al": "6 O (2 at 1.89 and 4 at 1.96 Å) [AlO₆ octahedron, angles 73 to 107°]", "O1": "2 Al at 1.96 Å and 1 Bi at 2.06 Å", "O2": "1 Al at 1.89 Å and 2 Bi at 2.10 Å"}, "shortest_distances_of_other_pairs_Å": {"Bi–Bi": 3.16, "Al–Al": 3.16, "Bi–Al": 3.6}, "lowest_mixture_of_other_formulas": [{"formula": "Bi2Al4O9", "space_group": "Pbam", "share_of_atoms": 0.625, "formation_energy_eV_per_atom": -2.661, "structure_is_from": "the Materials Project"}, {"formula": "BiO2", "space_group": "C2/c", "share_of_atoms": 0.25, "formation_energy_eV_per_atom": -1.1, "structure_is_from": "the Materials Project"}, {"formula": "O2", "space_group": "C2/m", "share_of_atoms": 0.125, "formation_energy_eV_per_atom": -0.028, "structure_is_from": "the Materials Project"}], "energy_above_that_mixture_meV_per_atom": 104}, "structure": {"cell": {"a": 6.465, "b": 6.555, "c": 3.16}, "sites": [["Bi", "2a", 0, 0, 0], ["Al", "2c", 0.5, 0, 0.5], ["O", "4g", 0.3194, 0, 0], ["O", "4j", 0, 0.2118, 0.5]], "relaxed_in": "r²SCAN", "before_relaxation": {"source": "a calculated one from the Alexandria database", "space_group": "Cmmm", "cell": {"a": 6.568, "b": 6.665, "c": 3.205}, "sites": [["Bi", "2a", 0, 0, 0], ["Al", "2c", 0.5, 0, 0.5], ["O", "4g", 0.3224, 0, 0], ["O", "4j", 0, 0.2133, 0.5]]}}, "notes_on_the_results": {"notes": ["With a gap as narrow as this crystal's, r²SCAN can put the wrong valley lowest, as it does in Ge.", "Through its 6 O, Bi shares edges with 2 Bi, and corners with 8 Al. Through its 6 O, Al shares edges with 2 Al, and corners with 8 Bi.", "The relaxed crystal is itself among the listed phases, one built by analogy with a form of AlSbO₄.", "No moments survive from a start with parallel spins.", "The band gap is direct, at Γ.", "Spin–orbit coupling changes the gap by at most a third, and on average narrows the direct gaps by under a third of the least one, so the bands are taken not to be inverted by it.", "In r²SCAN, a gap as narrow as this crystal's is often half the real one, or less."]}, "run_times": {"relaxation_and_ground_state": ["The learned potential PET-MAD, first guess at the structure, which DFT may not use (6 atoms): 12 s on 4 vCPUs (Intel Xeon).", "r²SCAN single point, 3 runs (6 atoms): from 5 s (160 k-points) to 9 s (512 k-points) on 4 vCPUs (AMD EPYC), summing to 21 s.", "r²SCAN relaxation (6 atoms, 300 k-points, 6 steps): 13 s on 4 vCPUs (AMD EPYC).", "r²SCAN single point with band energies, 2 runs (6 atoms, 320 k-points): 6 s (bands at 4 k-points) and 8 s (bands at 274 k-points) on 4 vCPUs (AMD EPYC).", "r²SCAN+SOC single point with band energies (6 atoms, 160 k-points, bands at 10 k-points): 10 s on 4 vCPUs (AMD EPYC).", "r²SCAN+SOC single point with band energies (6 atoms, 160 k-points, with a search for the band edges over many further k-points): 7 s on 16 vCPUs (AMD EPYC).", "Together these used 6.5 vCPU-minutes."]}}